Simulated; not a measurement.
{"formula": "CeRhSn2", "space_group": "Cmcm", "property": "Mössbauer parameters", "of": {"nucleus": "119Sn"}, "method": {"name": "r²SCAN", "program": "dft", "known_error": "In our tests its isomer shifts missed 27 measured ones by 0.12 mm/s on average, and its splittings were typically a quarter off, and too large for tin(II)."}, "notes": ["The parameters are for atoms at rest. Velocities are for the γ ray of 23.87 keV. The splitting has the sign of eQVzz, for the excited level's tabulated quadrupole moment Q of −132 mb (Stone, IAEA, INDC(NDS)-0833, 2021). A site's number counts its element's sites in the structure's order.", "The hyperfine field rests on the calculated magnetic order, leaves out its orbital and dipolar parts, and isn't given as a value. At Sb in Pd₂MnSb it was 15% too large (Phys. Rev. C 13, OSTI 7362589).", "The isomer shift is against CaSnO₃ or SnO₂, from the density at the nucleus by a straight line that is fitted to the measured shifts of 27 sites. How well it ranks similar crystals hasn't been tested.", "Spin–orbit coupling is left out, which can move the gradients at and beside Ce and Sn. In our tests it moved some heavy elements' by next to nothing, and Bi's in Bi₂Se₃ by over half.", "The gradients are those of the magnetic state, whose order, uneven filling of the orbitals or slight distortion can give a site a gradient or an asymmetry that the structure's symmetry forbids.", "Where the asymmetry is near 1, the signs and Vzz's axis say little.", "A range runs over a site's atoms, which the magnetic state makes differ.", "The remaining notes are on the crystal's structure and ground state.", "r²SCAN leaves the 4f electron of trivalent Ce at the Fermi level, which can make an insulator a metal. A partly filled 4f shell has several states in r²SCAN, and a calculation can end in one that is up to 0.1 eV per atom above the lowest.", "r²SCAN can give a metal moments that are too large, or that the real one lacks, and can choose the wrong order."], "caution": "The crystal's structure or ground state is in some doubt; see the notes after the results.", "structure": {"cell": {"a": 4.628, "b": 17.093, "c": 9.646}, "sites": [["Ce", "4a", 0, 0, 0], ["Ce", "4c", 0, 0.2052, 0.25], ["Rh", "8f", 0, 0.3532, 0.5046], ["Sn", "4c", 0, 0.4086, 0.25], ["Sn", "4c", 0, 0.5738, 0.25], ["Sn", "8f", 0, 0.198, 0.5889]], "relaxed_in": "r²SCAN", "starting_structure": "a calculated one from the Materials Project"}, "values": {"sites": {"Sn1": {"isomer_shift_mm_per_s": 1.9, "quadrupole_splitting_mm_per_s": 1.75, "Vzz_1e21_V_per_m2": -18.8, "asymmetry": 0.9, "Vzz_axis": "along c", "contact_hyperfine_field_T": null}, "Sn2": {"isomer_shift_mm_per_s": 1.85, "quadrupole_splitting_mm_per_s": -1.22, "Vzz_1e21_V_per_m2": 13.0, "asymmetry": 0.93, "Vzz_axis": "along b (towards a neighbouring Sn)", "contact_hyperfine_field_T": null}, "Sn3": {"isomer_shift_mm_per_s": 1.84, "quadrupole_splitting_mm_per_s": -1.46, "Vzz_1e21_V_per_m2": 17.6, "asymmetry": {"from": 0.1, "to": 0.15}, "Vzz_axis": "at 87° to its shortest bond (to Rh)", "contact_hyperfine_field_T": null}}, "mean_isomer_shift_mm_per_s": 1.86}, "ground_state": {"method": "r²SCAN", "program": "dft", "energy_above_hull_meV_per_atom": 0, "magnetic_order": "antiferromagnetic", "kind_of_order_is_decided_in_this_method": false}, "notes_on_the_results": {"notes": ["At Sn1 the calculation gives a contact hyperfine field of size 1.9 T.", "At Sn2 the calculation gives a contact hyperfine field of size 0.4 T.", "At Sn3 the calculation gives a contact hyperfine field of size 0.0 to 0.5 T.", "By Löwdin's projections, Sn1's valence shell holds 1.38 s and 2.69 p electrons, of which the p orbital along the axis of Vzz holds 1.00 electrons, and the two across it 0.85 each on average; Sn2's valence shell holds 1.36 s and 2.96 p electrons, of which the p orbital along the axis of Vzz holds 0.85 electrons, and the two across it 1.06 each on average; Sn3's valence shell holds 1.34 s and 2.68 p electrons, of which the p orbital along the axis of Vzz holds 0.79 electrons, and the two across it 0.94 each on average. These counts move charge from anions to cations, so they compare only between sites with like neighbours, and to about 0.03 electron. In our tests such counts followed large changes of a gradient, but not always those of about 10%. In a few test crystals an s electron was worth about +3.6 mm/s of shift, and a p electron −0.4.", "The remaining notes are on the crystal's structure and ground state.", "Learned potentials relaxed some other structures of this formula and put them higher, and DFT didn't calculate them, so one may still be lower.", "The magnetic order is undecided, since the lowest states are too close to rank with confidence."]}, "run_times": {"this_property": ["r²SCAN single point with electric field gradients, with its SCF unconverged, 4 runs (32 atoms, spin-polarised): from 15 min (72 k-points) to 42 min (144 k-points) on 16 vCPUs (AMD EPYC), summing to 2.0 h.", "r²SCAN single point with electric field gradients, 2 runs (32 atoms, spin-polarised): 51 min (72 k-points) and 1.7 h (144 k-points) on 32 vCPUs (AMD EPYC).", "r²SCAN single point, with its SCF unconverged (32 atoms, 144 k-points, spin-polarised): 37 min on 16 vCPUs (AMD EPYC).", "r²SCAN single point (32 atoms, 144 k-points, spin-polarised): 1.7 h on 32 vCPUs (AMD EPYC).", "Together these used 178 vCPU-hours."]}}